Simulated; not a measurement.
{"formula": "Cs3Re3S4I4", "space_group": "Fm-3m", "property": "electric field gradients and quadrupole couplings", "method": {"name": "r²SCAN+rVV10", "program": "dft", "known_error": "In our tests on 74 crystals, 83 quadrupole couplings of various elements lay typically 10% from the measured ones, and within 25% four times in five, though small ones can be far off."}, "notes": ["The gradients are for atoms at rest. Vzz is the tensor's principal value of largest size. A coupling is the size of eQVzz/h, for the isotope's tabulated quadrupole moment Q (Stone, IAEA, INDC(NDS)-0833, 2021). A site's number counts its element's sites in the structure's order. The gradients are calculated with harder PAW data than usual, which can change the gradients at elements other than Re by about a tenth.", "Spin–orbit coupling is left out, which can move the gradients at and beside Re and I. In our tests it moved some heavy elements' by next to nothing, and Bi's in Bi₂Se₃ by over half.", "The remaining notes are on the crystal's structure and ground state.", "The gap in r²SCAN+rVV10 is typically 20 to 30% too narrow, by our tests.", "With spin–orbit coupling a gap in r²SCAN+rVV10 is usually too narrow, so it needn't be nearer the real one than the gap without."], "caution": "The crystal's structure or ground state is in some doubt; see the notes after the results.", "values": {"sites": {"Cs": {"Vzz_1e21_V_per_m2": -2.28, "asymmetry": 0.1, "isotope": "133Cs", "quadrupole_coupling_size_MHz": 0.189, "highest_NQR_line_MHz": 0.041}, "Re": {"Vzz_1e21_V_per_m2": 4.55, "asymmetry": 0.0, "Vzz_axis": "along ⟨100⟩", "isotope": "187Re", "quadrupole_coupling_size_MHz": 214, "highest_NQR_line_MHz": 64.1}, "S": {"Vzz_1e21_V_per_m2": 0.66, "asymmetry": 0.0, "isotope": "33S", "quadrupole_coupling_size_MHz": 1.11, "highest_NQR_line_MHz": 0.554}, "I1": {"Vzz_1e21_V_per_m2": 0.0}, "I2": {"Vzz_1e21_V_per_m2": 48.7, "asymmetry": 0.0, "isotope": "127I", "quadrupole_coupling_size_MHz": 811, "highest_NQR_line_MHz": 243}}}, "structure": {"cell": {"a": 15.795}, "sites": [["Cs", "24d", 0, 0.25, 0.25], ["Re", "24e", 0.1159, 0, 0], ["S", "32f", 0.1076, 0.1076, 0.1076], ["I", "8c", 0.25, 0.25, 0.25], ["I", "24e", 0.2928, 0, 0]], "relaxed_in": "r²SCAN+rVV10", "starting_structure": "a measured one from the Crystallography Open Database"}, "ground_state": {"method": "r²SCAN+rVV10", "program": "dft", "energy_above_hull_meV_per_atom": 0, "magnetic_order": "none"}, "notes_on_the_results": {"notes": ["Among the atoms of Re, Vzz lies along 3 different directions.", "By Löwdin's projections, Re's d orbitals hold 5.83 electrons, and dxy + dx²−y² − (dxz + dyz)/2 − dz² is −0.02, with z along the axis of Vzz. These counts move charge from anions to cations, so they compare only between sites with like neighbours, and to about 0.03 electron. A positive imbalance makes Vzz more positive, but uneven p orbitals, which aren't counted, often outweigh it.", "The remaining notes are on the crystal's structure and ground state.", "The ground state's band edges weren't searched for again with spin–orbit coupling, so its gap with that may be too wide."]}, "run_times": {"this_property": ["r²SCAN+rVV10 single point with electric field gradients (28 atoms, 4×4×4 k-mesh, 800 eV cutoff): 69 s on 16 vCPUs (AMD EPYC).", "r²SCAN+rVV10 single point (28 atoms, 4×4×4 k-mesh): 26 s on 16 vCPUs (AMD EPYC).", "Together these used 25 vCPU-minutes."]}}